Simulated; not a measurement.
{"step": "Al(C2H5)3* + TiI4* → Al(C2H5)3I* + TiI3*", "face": "γ-TiAl(110)", "about": "Part of a network of reactions for the thermal atomic layer deposition of TiAl on itself. The slab was cut from the crystal at rev-vdW-DF2's lattice (a = 2.808, c = 4.064 Å), and is 8.4 Å thick, with its lowest 57% of atoms held and Al outermost. Its indices are those of the usual four-atom cell, whose a is √2 times that one. In rev-vdW-DF2 it had the lowest surface energy, by only 1 to 3%, of 8 endings of 5 low-index faces that aren't polar, each in its smallest cell, at chemical potentials midway between those of the film's equilibria with its two neighbouring solids. In rev-vdW-DF2's tests of this slab with Cl, CO and an adatom, a finer k-mesh than the energies' moved an energy of adsorption by up to 0.02 eV (1.3%), a wider cell (where the site was the same) by 0.02 eV (1.4%), and more held layers by 0.09 eV (6.0%), where the percentages are of those energies' mean size. The film is taken to be this form of the crystal, though it may grow in another, or be amorphous. The clean slab has no moment in rev-vdW-DF2, but r²SCAN+rVV10 has a magnetic state that is 5 meV an atom lower, which isn't used.", "method": "Plane-wave PAW DFT in our DFT code. rev-vdW-DF2 made the structures and vibrations, from starts that learned potentials proposed, and r²SCAN+rVV10, optB88-vdW and RPBE are single points on those structures. optB88-vdW is close kin to rev-vdW-DF2, so their agreement shows little, and RPBE has no dispersion, so it binds large fragments too weakly. A star marks what is adsorbed. Each fragment is alone in its cell on a clean face, where a film that grows is crowded and rough. Energies are electronic, with no zero-point energy unless they say so. The slab is Al64Ti48, with its lowest 64 atoms held, in a cell of 1.83 nm² by 27.5 Å, with a dipole correction. Its k-mesh is 2×2 shifted for structures and 2×2 shifted for energies, which are extrapolated from a Gaussian smearing of 0.2 eV. Each energy had a search for lower electronic states. rev-vdW-DF2's also tested for a magnet, and the other methods have spin only where it found one. Wavenumbers are with the slab held still, so by the reduced mass the stretch of a bond to one of its atoms is too low, by up to about half where that atom is much the lighter. Reactants and products are each at their lowest found, and apart, from runs that aren't among those timed here. For a metal complex that any cycle doses, a whole silane, H2, O2, O3 and N2O, that is only among the forms in which it lands from the gas. Atoms count as bonded within 1.22 times the sum of their covalent radii plus 0.1 Å, and hollows of different stacking aren't told apart.", "search": "The learned potential PET-MAD began 36 scans and 80 guesses with the bonds half made, and refined the lowest. Another learned potential climbed from 32 copies of the lowest tops. DFT tried 1 of the lowest paths, and a lower one may exist. Moves between sites and conformers are taken to be faster than the step. One calculator jumped between all these structures, which is the likely cause of any warning on its trajectory's energy.", "known_errors": ["Against 15 barriers of small molecules on Ru, Rh, Ir and NiAl, derived from measurements (three are those of functionals that match molecular beams, one of them RPBE), the mean absolute error was 0.41 eV (46% of the mean size) in rev-vdW-DF2, 0.50 (55%) in r²SCAN+rVV10, 0.35 (39%) in optB88-vdW and 0.16 (18%) in RPBE. On average rev-vdW-DF2 put the 7 from the gas 0.56 eV (77%) too low, the 5 splittings on the surface 0.29 eV (31%) too low and the 3 recombinations 0.28 eV (22%) too high. In rev-vdW-DF2, 29 differences between them of over 0.2 eV (0.87 on average) were 58% off, and 86% had the right sign. So rev-vdW-DF2 missed our pass mark (0.2 eV and 25%, with differences under 50% off and 85% right in sign). RPBE met it. Trends between faces are barely tested. No measured case had a halogen, a precursor or a large ligand, or was on Mo or a silicide.", "In all 26 whole reactions that were checked against tabulated enthalpies (of metal halides, carbonyls and RuO₄), all four methods put the way from the gaseous precursor to the film too far uphill, by a mean 1.6 to 1.9 eV a molecule (47% to 57% of the mean size). Their spread doesn't show this error, and how it's shared among the steps is unknown.", "A random 162 steps were searched again on PET-MAD alone, about three times as hard and from another seed. In rev-vdW-DF2 its top was over 0.1 eV lower (about 14% of a typical barrier) in 24, and that much higher in 11. Only 10 of the lower ones were converged saddles that lead to the products, and those were at most 0.5 eV lower.", "As a test of the program alone, VASP made r²SCAN+rVV10 single points on the same structures for 1099 steps of smaller fragments without spin. Its barriers differed from our DFT code's by a mean 0.004 eV (0.6% of their mean size), and by at most 0.03."], "outcome": "On the lowest proposed path DFT couldn't converge this step's saddle, so the barrier is only an estimate, which may be too high or too low. The top is no stationary point: DFT relaxed it with its reacting coordinates held where PET-MAD's path was highest, and with springs on any other bond within the adsorbate that was about to part. Its distances from the slab were held too, as a first relaxation slid away from that point or was otherwise unsound. ", "reaction_energy_eV": {"rev-vdW-DF2": -1.26, "r²SCAN+rVV10": -1.28, "optB88-vdW": -1.27, "RPBE": -1.2, "range": "0.08 eV, 6% of their mean size (0.02 eV without RPBE)", "signs": "agree"}, "in_rev-vdW-DF2": {"apart": {"Al(C2H5)3*": "Al to 2 Al and 1 Ti; C to 1 Al (×2)", "TiI4*": "I to 1 Al (×3)", "Al(C2H5)3I*": "C to 1 Al; I to 1 Al", "TiI3*": "Ti to 4 Al and 1 Ti; I to 1 Al (×3)"}, "at_the_top": {"bonds_to_the_slab_Å": {"C9–Al(s)": [2.54], "Ti23–Ti(s)": [2.71], "Ti23–Al(s)": [2.84, 2.9, 2.96, 3.03], "I24–Al(s)": [3.01, 3.19], "I26–Al(s)": [2.88], "I27–Al(s)": [2.86]}, "own_bonds_Å": {"Al1–C2": 1.99, "C2–C5": 1.54, "Al1–C9": 2.06, "C9–C12": 1.53, "Al1–C16": 2.06, "C16–C19": 1.53, "Ti23–I24": 2.74, "Al1–I25": 2.6, "Ti23–I26": 2.73, "Ti23–I27": 2.73}, "bader_charge_e": -1.49, "bader_charges_e": {"Al1": 2.23, "C2": -0.63, "C5": 0.03, "C9": -0.65, "C12": 0.03, "C16": -0.64, "C19": 0.03, "Ti23": 1.05, "I24": -0.55, "I25": -0.74, "I26": -0.54, "I27": -0.57}, "work_function_eV": {"clean": 4.27, "with_it": 5.29}, "d_band_centre_of_the_bonded_atoms_when_clean_eV": 1.13, "largest_move_of_a_slab_atom_Å": 0.14, "wavenumbers_cm-1": "12i 10 21 23 30 33 36 44 49 51 54 62 66 69 77 82 85 97 99 125 129 140 149 193 199 210 214 229 234 238 252 284 337 498 504 558 595 704 726 730 790 869 894 900 928 982 987 995 1043 1048 1155 1169 1177 1213 1353 1358 1358 1375 1379 1388 1427 1430 1437 1439 1440 1453 2781 2783 2849 2859 2866 2889 2890 2895 2932 2947 2975 2976 2978 3010 3014"}}, "notes": ["TiI4* is taken as it lands from the gas, with no full bond from its Ti to the slab. A form with one may be much lower, and may be the one in which it lands on another face.", "Whatever has over nine atoms other than H is in a wider cell than the rest. Each energy is taken against its own cell's clean slab.", "In rev-vdW-DF2, r²SCAN+rVV10, optB88-vdW, RPBE the top lies below the reactants or the products, so the barrier is only the rise to the higher of those."], "doubts": ["Some of these results are doubtful; see the notes after them."], "notes_on_the_results": {"doubts": ["TiI4* has a moment, but r²SCAN+rVV10 would make the whole slab a magnet. So that method ran without spin, and its energy includes rev-vdW-DF2's change with spin, of -0.06 eV.", "TiI4* has a moment in RPBE that differs from rev-vdW-DF2's by over 2 μB, so that energy may include the slab's own magnetism.", "The minimum just before the top, with the reactants side by side, lies 1.61 eV below them apart, so the barrier from there is that much higher."]}, "run_times": ["a search for a fragment's poses with the learned potential PET-MAD (134 atoms): 4,304 s on 16 vCPUs (Intel Xeon).", "a search for a step's saddles with the learned potential PET-MAD (139 atoms): 5,222 s on 16 vCPUs (Intel Xeon).", "rev-vdW-DF2 search for a saddle and its ends in our DFT code, with the learned potential PET-MAD choosing the steps (139 atoms): 13,803 s on 16 vCPUs (Intel Xeon).", "rev-vdW-DF2 relaxation of a slab in our DFT code (112 atoms): 58 s on 16 vCPUs (AMD EPYC).", "rev-vdW-DF2 single point on a slab in our DFT code, with a search for lower electronic states, 3 runs (112 to 139 atoms): 32 to 605 s each on 16 vCPUs (AMD EPYC).", "r²SCAN+rVV10 single point on a slab in our DFT code, with a search for lower electronic states, 2 runs (112 to 139 atoms): 96 to 208 s each on 16 vCPUs (AMD EPYC).", "optB88-vdW single point on a slab in our DFT code, with a search for lower electronic states, 2 runs (112 to 139 atoms): 53 to 192 s each on 16 vCPUs (AMD EPYC, Intel Xeon).", "RPBE single point on a slab in our DFT code, with a search for lower electronic states, 2 runs (112 to 139 atoms): 35 to 82 s each on 16 vCPUs (AMD EPYC, Intel Xeon).", "searches for saddles and their ends with a learned potential, and not DFT (139 atoms): 36 s on one shared H100.", "rev-vdW-DF2 relaxation of a held top in our DFT code, with the learned potential PET-MAD choosing the steps (139 atoms): 137 s on 16 vCPUs (AMD EPYC).", "rev-vdW-DF2 force constants of an adsorbate by finite differences in our DFT code, 5 runs (139 atoms): 857 to 2,374 s each on 16 vCPUs (AMD EPYC, Intel Xeon)."]}